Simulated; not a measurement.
{"formula": "Ba3CoScO6", "space_group": "R-3c", "property": "spin–orbit splittings at the band edges", "method": {"name": "r²SCAN with spin–orbit coupling", "program": "dft", "known_error": "In our tests on 11 semiconductors with no atom heavier than tellurium, r²SCAN's split-off energies were typically 5% under the measured ones (in Carrier and Wei, arXiv:cond-mat/0403409), while its gaps are usually too narrow, and its spin splittings have had only one test against measurement (Sakano et al., arXiv:1205.3005)."}, "notes": ["The bands, and so the gap, were made self-consistent with spin–orbit coupling, with no atom moved.", "The crystal has an inversion, which with time reversal keeps every level twofold, so no band's spins are split.", "Coordinates of k are in the reciprocal axes of the conventional cell.", "The remaining notes are on the crystal's structure and ground state.", "In a compound of low-spin Fe, Co or Ni without moments, the gap in r²SCAN+U can be too wide as well as too narrow."], "values": {"r²SCAN_gap_without_the_coupling_eV": 2.34, "r²SCAN_gap_with_the_coupling_eV": 2.33, "valence_top_at": "Γ", "conduction_bottom_at": "near k = (0.42, 0, 0.17)", "valence_spin_splitting_meV": 0, "valence_spin_splitting_coefficient_α_eV_Å": 0, "conduction_spin_splitting_meV": 0, "conduction_spin_splitting_coefficient_α_eV_Å": 0}, "structure": {"cell": {"a": 10.174, "c": 10.949}, "sites": [["Ba", "18e", 0.3665, 0, 0.25], ["Co", "6b", 0, 0, 0], ["Sc", "6a", 0, 0, 0.25], ["O", "36f", 0.0173, 0.159, 0.3858]], "relaxed_in": "r²SCAN+U (U = 2.3 eV on Co)", "starting_structure": "a guess, made by putting other elements into another crystal's structure, and relaxing or resizing it with learned potentials"}, "ground_state": {"method": "r²SCAN+U", "program": "dft", "energy_above_hull_meV_per_atom": 0, "magnetic_order": "none"}, "notes_on_the_results": {"notes": ["Without the coupling, neither edge is a threefold level that lies clear of the other bands, so no split-off energy is given."]}, "run_times": {"this_property": ["r²SCAN single point, 2 runs (22 atoms): 12 s (54 k-points) and 21 s (128 k-points) on 4 vCPUs (AMD EPYC).", "r²SCAN single point with band energies (22 atoms, 54 k-points, bands at 29 k-points): 9 s on 16 vCPUs (AMD EPYC).", "r²SCAN single point with band energies (22 atoms, 54 k-points, bands at 14 k-points): 13 s on 4 vCPUs (AMD EPYC).", "r²SCAN+SOC single point with band energies (22 atoms, 54 k-points, with a search for the band edges over many further k-points): 21 s on 16 vCPUs (AMD EPYC).", "Together these used 11 vCPU-minutes."]}}